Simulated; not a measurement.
{"formula": "BaAgScSeS2", "space_group": "Cmcm", "property": "orbital make-up of the electronic states", "method": {"name": "r²SCAN, with Löwdin's projections of the states", "program": "our DFT code", "known_error": "In our tests on 61 crystals, our DFT code and VASP agreed within 0.05 eV on a centre and 1 point on a share nine times in ten, but another choice of orbitals often changes a share by 10 to 60% of itself, and typically moves a centre by 0.1 eV, or by 0.3 for an early metal's d and 0.7 for a metal's p."}, "notes": ["Our DFT code projects the states on free atoms' orbitals, made orthogonal by Löwdin's method, and our own script averages over energy, so counts and shares are approximate.", "A shell's centre is the mean energy of the middle 80% of its filled states, over all its element's atoms, and its marks are the means around their 10% and 90% points. Its count includes its share of the bonds, so a formally empty shell has one too.", "Energies are from the valence-band top, and states are counted down to −12 eV, or −17 for Ba 5p, Sc 3d, Se 4p and S 3p. A shell may have gaps between its marks, so its centre is a mean and needn't be a level. Weight in a distant band can pull a mark far out, and the centre too.", "The shares of the highest filled and the lowest empty state are means over any states that are degenerate with them. Those within 0.3 eV can differ, since a flatter band nearby can outweigh that state.", "The rest of the states lies in shells that aren't named, such as most elements' outer s, or in no orbital, as between the atoms. Most metals' empty p shells aren't projected on, so their neighbours' counts and shares take in part of that weight.", "The empty d shell of Ba is projected on for the shares, and not for the counts.", "The d shells of Ba and Sc are wide enough to take in part of the neighbours' states, so their weight in the filled states can be too high.", "These states are calculated without spin–orbit coupling, which would split Ba 5p and Se 4p.", "The remaining notes are on the crystal's structure and ground state.", "r²SCAN puts Cu's and Ag's filled d levels too high, so such a compound's gap is typically 0.6 to 1.1 eV too narrow, and can close."], "structure": {"cell": {"a": 4.047, "b": 13.87, "c": 10.27}, "sites": [["Ag", "4c", 0, 0.463, 0.25], ["Ba", "4c", 0, 0.7563, 0.25], ["Sc", "4a", 0, 0, 0], ["Se", "4c", 0, 0.0794, 0.25], ["S", "8f", 0, 0.3743, 0.0427]], "relaxed_in": "r²SCAN", "starting_structure": "a calculated one from the Open Quantum Materials Database"}, "values": {"filled_shells": {"Ag 4d": {"electrons_per_atom": 9.7, "centre_eV": -4.17, "lower_mark_eV": -5.0, "upper_mark_eV": -1.6}, "Ba 5p": {"electrons_per_atom": 6.0, "centre_eV": -13.03, "lower_mark_eV": -13.8, "upper_mark_eV": -12.1}, "Sc 3d": {"electrons_per_atom": 1.6, "centre_eV": null, "lower_mark_eV": null, "upper_mark_eV": -1.2}, "Se 4p": {"electrons_per_atom": 5.0, "centre_eV": -2.67, "lower_mark_eV": -4.9, "upper_mark_eV": -0.7}, "S 3p": {"electrons_per_atom": 5.1, "centre_eV": -2.49, "lower_mark_eV": -4.5, "upper_mark_eV": -1.0}}, "shares_within_0.3_eV_of_the_valence_band_top_percent": {"Se 4p": 46, "S 3p": 31, "Ag 4d": 16, "Ba 5d": 3, "Sc 3d": 2, "the rest": 2}, "shares_within_0.3_eV_of_the_conduction_band_bottom_percent": {"Sc 3d": 68, "Ba 5d": 19, "S 3p": 4, "Ag 4d": 2, "Se 4p": 1, "the rest": 6}, "shares_of_the_highest_filled_state_percent": {"Se 4p": 51, "S 3p": 30, "Ag 4d": 14, "Ba 5d": 4, "the rest": 1}, "shares_of_the_lowest_empty_state_percent": {"Sc 3d": 58, "Ba 5d": 26, "Ag 4d": 3, "S 3p": 3, "Se 4p": 1, "the rest": 9}}, "ground_state": {"method": "r²SCAN", "program": "our DFT code", "energy_above_hull_meV_per_atom": 94, "magnetic_order": "none"}, "notes_on_the_results": {"notes": ["Part of Sc 3d lies far down, among the s bands, which pull its lower mark down to −8.5 eV, and can pull its centre too, which comes out at −2.70 eV, so neither is given as a value.", "The highest energy at which Ba 5p holds most of the states is −12.73 eV, with no empty range between that and the next filled states."]}, "run_times": {"this_property": ["Our DFT code, r²SCAN single point with density of states, 2 runs (12 atoms, 147 k-points, 1,176-point k-mesh for the density of states): 37 to 52 s each on 16 vCPUs (AMD EPYC).", "Of these, the runs added for the analysis of the shells (methods run: r²SCAN) used 9.9 vCPU-minutes.", "Of these, the runs added for the analysis of the band edges (methods run: r²SCAN) used 14 vCPU-minutes.", "A calculation may also rest on runs that weren't added for it."]}}